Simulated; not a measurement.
{"formula": "Mg4SnSe6", "space_group": "Cc", "property": "point defect", "of": {"defect": "interstitial Sn"}, "method": {"name": "r²SCAN+rVV10 supercell at one k-point, searched from several starting structures in PBEsol, corrected for its size, and set against HSE06's band edges", "program": "VASP 6.6.1, with our DFT code for the band edges and the permittivity, and pydefect 0.10.1 for the correction"}, "notes": ["Charges from +4 to −2 were calculated, in a supercell of 66 atoms whose images lie 12.8 Å apart. There, at one mean-value k-point, away from Γ, VASP relaxed 27 defect structures with PBEsol, and then, with r²SCAN+rVV10, the best at each charge that the defect held. A relaxation stops, often at its first step in the second functional, once it is predicted to gain under 4 meV more in the first or 8 meV in the second, and that gain is counted. One that runs out of steps may have up to 50 meV left. The size correction (after Kumagai and Oba) uses a static permittivity of 9.3 to 11.1 by axis.", "The remaining notes are on the crystal's structure and ground state.", "The gap in r²SCAN+rVV10 is typically 20 to 30% too narrow, by our tests."], "caution": "Some of these results are doubtful; see the notes after them.", "structure": {"cell": {"a": 12.886, "b": 7.339, "c": 13.01, "beta": 108.16}, "sites": [["Mg", "4a", 0, 0.1007, 0], ["Mg", "4a", 0.1253, 0.1031, 0.7897], ["Mg", "4a", 0.152, 0.3814, 0.4848], ["Mg", "4a", 0.3499, 0.1494, 0.1223], ["Sn", "4a", 0.4153, 0.2772, 0.7435], ["Se", "4a", 0.0331, 0.2228, 0.5891], ["Se", "4a", 0.1172, 0.2661, 0.2883], ["Se", "4a", 0.1707, 0.266, 0.9825], ["Se", "4a", 0.3288, 0.0164, 0.8035], ["Se", "4a", 0.345, 0.2156, 0.5418], ["Se", "4a", 0.3928, 0.4018, 0.2919]], "relaxed_in": "r²SCAN+rVV10", "starting_structure": "a calculated one from the Alexandria database"}, "values": {"stable_charges": null, "transition_levels": null, "formation_energy_with_fermi_level_at_valence_band_top_eV": null, "formation_energy_with_fermi_level_in_mid_gap_eV": null}, "ground_state": {"method": "r²SCAN+rVV10", "program": "our DFT code", "energy_above_hull_meV_per_atom": 100, "magnetic_order": "none"}, "notes_on_the_results": {"notes": ["The band edges are HSE06's, by our DFT code, 2.7 eV apart. Aligned by the mean electrostatic potential, HSE06's valence-band top lies 0.32 eV below r²SCAN+rVV10's, and its conduction-band bottom 0.15 eV above r²SCAN+rVV10's, whose gap is 2.22 eV with the supercell's settings. These values leave out spin–orbit coupling, which narrows the ground state's gap by 0.07 eV. Unless it is said below, a deep level stays put while those edges move, so its depth changes by that edge's shift.", "The defect's levels aren't settled, since at a charge of +4, 0, −1 and −2 the whole cell rearranged. Started from the same rearrangement, the perfect supercell gains nothing that matters in PBEsol, so the rearrangement is the defect's own, and reaches too far for this cell.", "The study goes on without counting those runs of the defect, so none of the numbers below is settled. As the Fermi level rises through the gap, the defect's charge goes from +3 to +2, then +1, then 0, then −2. (+3/+2) lies 0.08 eV above the valence-band top and 2.60 eV below the conduction-band bottom. (+2/+1) lies 1.50 eV above the valence-band top and 1.18 eV below the conduction-band bottom. (+1/0) lies 2.01 eV above the valence-band top and 0.67 eV below the conduction-band bottom. (0/−2) lies 2.63 eV above the valence-band top and 0.05 eV below the conduction-band bottom. It takes more than one electron at once (negative U), and there the charge −1 lies 0.47 eV higher.", "At a charge of +2, it has 4 Se at 2.68 to 3.27 Å and 1 Mg at 3.25 Å, and 2 Mg atoms have moved 1.3 to 1.5 Å away from it. At a charge of +1, with one unpaired electron and 81% of the atoms' spin on one Sn and three Se, it has 4 Se at 2.74 to 3.25 Å, and 2 Mg atoms have moved 1.4 to 1.6 Å away from it. At a charge of +3, with one unpaired electron and 77% of the atoms' spin on one Sn and three Se, it has 4 Se at 2.59 to 2.92 Å, and 2 Mg atoms have moved 1.4 to 1.6 Å away from it. At a charge of 0, it has 4 Se at 2.62 to 3.17 Å, and one Se atom has moved 2.1 Å off its site. At a charge of −2, it has 2 Se at 2.54 to 2.59 Å, 1 Mg at 2.80 Å and 1 Sn at 2.85 Å, and one Se atom has moved 2.5 Å away from it.", "Formation energy, not settled: 1.42 eV with the Fermi level in mid-gap (−1.35 eV at the valence-band top and 2.14 eV at the conduction-band bottom), under the conditions of growth that favour the defect most, with a chemical potential, counted from the element at 0 K, of −0.58 eV for Sn, in equilibrium with solid SnSe₂ from the Materials Project and solid SnSe from the Materials Project. Under the conditions that favour it least, it costs 0.61 eV more. Where the energy is below zero, the defect would form until it had moved the Fermi level. These energies put the crystal 100 meV per atom above its competing phases of other formulas, so it is taken as level with them, which narrows the chemical potentials' range or fixes them.", "At a charge of +1 the defect can capture a hole from the valence-band top, which frees 1.50 eV. Its luminescence isn't settled, since its levels aren't, so these numbers are only for information. The atoms then move, by 14.2 amu^½ Å in mass-weighted distance, and give 0.66 eV to phonons, so the emission peaks at 0.84 eV. Of that relaxation, 0.15 eV is the correction for the cell's size, mostly for the ions' polarisation beyond it. The motion and its forces are only those within the cell. By the forces that set off that motion, the phonons' mean energy is 19 meV, and so the Huang–Rhys factor is 35. That makes the band 0.26 eV wide at half its height in the cold, and 0.44 eV at 300 K. The two states' parabolas cross 0.26 eV up, which is the classical barrier to capture without light. Any error in HSE06's gap passes into these energies.", "At a charge of +4, 0, −1 and −2 at least one starting structure didn't settle, or rearranged the whole cell, and is left out. That near the valence-band top, and at so high a charge, (+3/+2) may not lie in the gap at all, given the error of the correction for the cell's size. That near the conduction-band bottom, and at so high a charge, (0/−2) may not lie in the gap at all, given the error of the correction for the cell's size.", "These further numbers aren't settled. States at a charge of +4, 0, −1 and −2 aren't counted, since the whole cell rearranged. If they are counted, then by r²SCAN+rVV10's own states, at +4, +3, +2, +1, 0, −1 and −2, (+1/0) lies 1.12 eV below the conduction-band bottom, (0/−2) lies 0.44 eV below the conduction-band bottom, the uncounted state at a charge of +4 misses being stable by 0.05 eV and the uncounted state at a charge of −1 misses being stable by 0.10 eV.", "Each charge's spin was chosen at a k-point that splits degenerate levels, and in PBEsol unless another came close there, so a higher one may be the true one. Only its likeliest places were calculated, so a lower one may have been missed. At a charge of −2 it has pushed one Se so far that it may have taken that atom's site, and left that atom as the interstitial. The two may then cost less apart. Only the nearest neighbours are listed, so longer bonds may be left out."], "on_the_method": {"known_error": "This sort of defect wasn't checked systematically, but donors' levels deeper than 0.1 eV were 0.4 eV from measured ones on average, and anion vacancies' 0.6 eV; formation energies were 0.5 eV off for Schottky and Frenkel pairs, nearly all in halides, and a like calculation of neutral oxygen vacancies was 0.8 eV off."}}, "run_times": {"this_property": ["Our DFT code, r²SCAN single point (22 atoms, 18 k-points): 14 s on 4 vCPUs (AMD EPYC).", "Our DFT code, r²SCAN single point (22 atoms, 64 k-points): 22 s on 16 vCPUs (Intel Xeon).", "Our DFT code, r²SCAN single point with band energies, 4 runs (22 atoms): from 17 s (32 k-points, bands at 4 k-points) to 44 s (18 k-points, bands at 61 k-points) on 16 vCPUs (Intel Xeon), summing to 1.9 min.", "Our DFT code, HSE06 single point with band energies (22 atoms, 18 k-points, bands at 1 k-point): 2.5 min on 32 vCPUs (Intel Xeon).", "Our DFT code, r²SCAN DFPT Γ-point phonons, permittivity and Born charges with their ground state (22 atoms, 30 k-points, further k-points of its own for the field's response): 5.4 min on 16 vCPUs (Intel Xeon).", "pydefect, finite-size charge corrections, 32 runs: 2 to 4 s each on 4 vCPUs (Intel Xeon), summing to 79 s.", "Its runs, timed or not, include those on the perfect crystal, and any on an element, but not those behind its hull of competing phases."]}}